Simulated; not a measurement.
{"formula": "Ni3P", "space_group": "I-4", "property": "relaxed structure and ground state", "method": {"name": "vdW-DF2", "program": "VASP 6.6.1", "in_general": "The crystal is relaxed with density functional theory in VASP, a plane-wave PAW code, using vdW-DF2, a nonlocal van der Waals functional, with spin. DFT starts from a learned potential's guess (PET-MAD or PET-OMat) where that lies near the starting structure, and from the starting structure too where the guess goes far. A few collinear magnetic orders are tried wherever a moment survives, and the relaxation keeps the starting symmetry unless such an order lowers it. All this is at 0 K, for perfectly ordered crystals, without zero-point energy, spin–orbit coupling or a Hubbard U. VASP gives the energies, forces and stresses, and our own optimiser moves the atoms and the cell, with the stress corrected for the finite cutoff."}, "values": {"volume_Å3_per_atom": 11.97, "density_g_per_cm3": 7.18, "formation_energy_eV_per_atom": -0.222, "band_gap_eV": 0.0, "magnetic_order": "none"}, "structure": {"cell": {"a": 9.225, "c": 4.501}, "sites": [["Ni", "8g", 0.0334, 0.135, 0.2238], ["Ni", "8g", 0.0766, 0.6114, 0.0103], ["Ni", "8g", 0.166, 0.7209, 0.4963], ["P", "8g", 0.0495, 0.216, 0.7315]], "relaxed_in": "vdW-DF2", "starting_structure": "a measured one from the Crystallography Open Database", "before_relaxation": {"space_group": "I-4", "cell": {"a": 8.95, "c": 4.385}, "sites": [["Ni", "8g", 0.031, 0.1349, 0.222], ["Ni", "8g", 0.0783, 0.6132, 0.002], ["Ni", "8g", 0.1677, 0.7201, 0.5], ["P", "8g", 0.0458, 0.2131, 0.73]]}}, "measured": ["Measured at an unlisted temperature: a = 8.950 Å and c = 4.385 Å (Skála and Drábek, Mineralogical Magazine, 2003; COD 9011823). The relaxed volume is 9.1% larger. In the measured cell, the relaxed fractional coordinates put every atom within 0.05 Å of its measured place."], "notes_on_the_results": {"notes": ["Relaxed Ni₃P: space group I-4, 16 atoms in the primitive cell, 11.97 Å³ per atom, 7.18 g/cm³", "Neighbours: Ni1 has 4 P at 2.34 to 2.44 Å and 7 Ni at 2.57 to 2.72 Å. Ni2 has 2 P at 2.27 and 2.34 Å and 12 Ni at 2.49 to 3.00 Å. Ni3 has 3 P (1 at 2.28, 1 at 2.33 and 1 at 2.40 Å) and 10 Ni at 2.55 to 2.88 Å. P has 9 Ni at 2.27 to 2.44 Å.", "Formation energy: −0.222 eV per atom, from ferromagnetic fcc Ni (space group Fm-3m) and black P (space group Cmce; measured enthalpies start from red P or else from white P, which lies higher).", "Magnetism: no moments. No lower state came from starting with parallel or opposed spins.", "Band gap (vdW-DF2): none, so it is a metal. The density of states at the Fermi level, averaged over about 0.1 eV, is 0.63 per eV per atom."]}, "run_times": {"this_calculation": ["VASP, vdW-DF2 single point, 12 runs: from 91 s (16 atoms, 24 k-points, spin-polarised, light settings) to 31 min (32 atoms, 96 k-points, spin-polarised, light settings) on 32 vCPUs, summing to 96 min.", "The learned potential PET-OMat, finite-difference Hessian to precondition DFT's relaxation (16 atoms): 9 s on 4 vCPUs (AMD EPYC).", "VASP, vdW-DF2 relaxation (16 atoms, 160 k-points, 5 steps): 10 min on 32 vCPUs (AMD EPYC).", "VASP, vdW-DF2 single point with band energies (16 atoms, 320 k-points, bands at 101 k-points): 7.1 min on 32 vCPUs (AMD EPYC).", "Together these used 60 vCPU-hours."]}}